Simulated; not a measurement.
{"formula": "GaV4S8", "space_group": "F-43m", "property": "relaxed structure and ground state", "method": {"name": "vdW-DF-cx", "program": "VASP 6.6.1", "in_general": "The crystal is relaxed with density functional theory in VASP, a plane-wave PAW code, using vdW-DF-cx, a nonlocal van der Waals functional, with spin. DFT starts from a learned potential's guess (PET-MAD or PET-OMat) where that lies near the starting structure, and from the starting structure too where the guess goes far. A few collinear magnetic orders are tried wherever a moment survives, and the relaxation keeps the starting symmetry unless such an order lowers it. All this is at 0 K, for perfectly ordered crystals, without zero-point energy, spin–orbit coupling or a Hubbard U. VASP gives the energies, forces and stresses, and our own optimiser moves the atoms and the cell, with the stress corrected for the finite cutoff.", "caveats": ["This functional's exchange is a GGA's, which makes a magnetic insulator's gap far too narrow, or closes it. In our test rev-vdW-DF2 gave NiCl₂ 1.0 eV, where HSE06 gave 4.2.", "The ground state's runs didn't search the filling of the open d or f shell, so a state of lower energy, perhaps with a gap, may have been missed."]}, "notes": ["This functional's exchange is a GGA's, which makes a magnetic insulator's gap far too narrow, or closes it. In our test rev-vdW-DF2 gave NiCl₂ 1.0 eV, where HSE06 gave 4.2."], "caution": "Some of these results are doubtful; see the notes after them.", "structure": {"cell": {"a": 9.543}, "sites": [["Ga", "4a", 0, 0, 0], ["V", "16e", 0.3961, 0.3961, 0.3961], ["S", "16e", 0.1374, 0.1374, 0.1374], ["S", "16e", 0.6307, 0.6307, 0.6307]], "relaxed_in": "vdW-DF-cx", "starting_structure": "a measured one from the Crystallography Open Database", "before_relaxation": {"space_group": "F-43m", "cell": {"a": 9.661}, "sites": [["Ga", "4a", 0, 0, 0], ["V", "16e", 0.394, 0.394, 0.394], ["S", "16e", 0.1358, 0.1358, 0.1358], ["S", "16e", 0.6293, 0.6293, 0.6293]]}}, "values": {"volume_Å3_per_atom": 16.71, "density_g_per_cm3": 4.05, "formation_energy_eV_per_atom": -1.02, "band_gap_eV": 0.0, "magnetic_order": "ferromagnetic", "net_spin_moment_μB_per_formula_unit": 0.65, "largest_atomic_spin_moment_μB": 0.14}, "measured": ["Measured at an unlisted temperature: a = 9.661 Å (Pocha et al., Chemistry of Materials 12, 2882, 2000; COD 4002263). The relaxed volume is 3.6% smaller. In the measured cell, the relaxed fractional coordinates put every atom within 0.04 Å of its measured place."], "notes_on_the_results": {"notes": ["Relaxed GaV₄S₈: space group F-43m, 13 atoms in the primitive cell, 16.71 Å³ per atom, 4.05 g/cm³", "Neighbours: Ga has 4 S at 2.27 Å [GaS₄ tetrahedron]. V has 6 S (3 at 2.27 and 3 at 2.51 Å) and 3 V at 2.80 Å [VS₆ octahedron, uneven bonds, angles 75 to 102°]. S1 has 1 Ga at 2.27 Å and 3 V at 2.51 Å. S2 has 3 V at 2.27 Å.", "Formation energy: −1.020 eV per atom, from α-Ga (space group Cmce), bcc V (space group Im-3m) and orthorhombic S₈ (space group Fddd).", "Magnetism: undecided, since the lowest states are too close to rank with confidence. One has opposed spins and no net moment, and the results here are for another, which is ferromagnetic, with a net moment of 0.65 μB per formula unit (μ₀M = 0.035 T). The moments within atomic spheres, whose radii are about 0.4 of each atom's shortest bond and so grow with it, are V 0.14 μB. DFT often gives a metal weak moments that the real one lacks, so these may not be real.", "This is the lowest state found from 13 collinear starts. On the structure relaxed from parallel spins, rougher runs with fewer k-points give the states these energies in meV per V, by the share of V–V pairs that are opposed: parallel, 0; no moments, +1.6; 2/3 at 3.94 Å (1.0 μB on V), +44. With each relaxed and with the full k-points, the best other state lies 0.9 meV per V higher.", "Band gap (vdW-DF-cx): none, so it is a metal. The density of states at the Fermi level, averaged over about 0.1 eV, is 0.64 per eV per atom. Its spin polarisation is 41%, in favour of the majority spin. It isn't a half-metal: the minority spin has a gap of 0.15 eV, but the Fermi level lies 0.11 eV above it."]}, "run_times": {"this_calculation": ["VASP, vdW-DF-cx single point, 18 runs (13 atoms): from 45 s (4×4×4 k-mesh, spin-polarised, light settings) to 5.0 min (5×5×5 k-mesh, spin-polarised, light settings) on 16 vCPUs, summing to 39 min.", "VASP, vdW-DF-cx single point, 4 runs (26 atoms, spin-polarised): from 2.6 min to 8.3 min (both of those: 64 k-points, light settings) on 32 vCPUs, summing to 20 min.", "The learned potential PET-OMat, finite-difference Hessian to precondition DFT's relaxation, 6 runs: from 12 s to 16 s (both of those: 13 atoms) on 4 vCPUs (AMD EPYC), summing to 84 s.", "VASP, vdW-DF-cx relaxation, 4 runs (13 atoms, 5×5×5 k-mesh, spin-polarised, 4 steps): 6.0 to 9.1 min each on 16 vCPUs, summing to 28 min.", "VASP, vdW-DF-cx relaxation, 2 runs (26 atoms, 64 k-points, spin-polarised, 3 steps): 12 to 13 min each on 32 vCPUs.", "VASP, vdW-DF-cx single point with band energies (13 atoms, 6×6×6 k-mesh, bands at 32 k-points, spin-polarised): 5.1 min on 16 vCPUs (AMD EPYC).", "Together these used 43 vCPU-hours."]}}